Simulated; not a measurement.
{"formula": "Bi12SnO20", "space_group": "I23", "property": "point defect", "of": {"defect": "Sn on Bi's site"}, "method": {"name": "HSE06 supercell at one k-point, with the atoms held where r²SCAN left them after a search in PBEsol, and corrected for its size", "program": "VASP 6.6.1, with our DFT code for the band gap and the permittivities, and pydefect 0.10.1 for the correction", "known_error": "This sort of defect wasn't checked systematically, but donors' levels deeper than 0.1 eV were 0.3 eV from measured ones on average, and anion vacancies' 0.5 eV."}, "notes": ["Charges from +1 to −1 were calculated, in a supercell of 66 atoms whose images lie 10.3 Å apart. There, at one mean-value k-point, away from Γ, VASP relaxed seven defect structures with PBEsol, and then, with r²SCAN, the best at each charge that the defect held. A relaxation stops, often at its first step in the second functional, once it is predicted to gain under 4 meV more in the first or 8 meV in the second, and that gain is counted. One that runs out of steps may have up to 50 meV left. The size correction (after Kumagai and Oba) uses a static permittivity of 39.", "Only the nearest neighbours are listed, so longer bonds may be left out.", "In such a compound of Bi, HSE06's gap may be too wide as well as too narrow, and the levels' depths err with it.", "The remaining notes are on the crystal's structure and ground state.", "With spin–orbit coupling a gap in r²SCAN is usually too narrow, so it needn't be nearer the real one than the gap without."], "caution": "The crystal's structure or ground state is in some doubt; see the notes after the results.", "structure": {"cell": {"a": 10.26}, "sites": [["Bi", "24f", 0.0153, 0.1767, 0.3198], ["Sn", "2a", 0, 0, 0], ["O", "8c", 0.1888, 0.1888, 0.1888], ["O", "8c", 0.3894, 0.3894, 0.3894], ["O", "24f", 0.0119, 0.3661, 0.7455]], "relaxed_in": "r²SCAN", "starting_structure": "a calculated one from the Materials Cloud three-dimensional crystals database, as copied in the data set Massive Atomic Diversity"}, "values": {"host_band_gap_eV": 3.52, "stable_charges": [1, -1], "transition_levels": [{"charges": "+1/-1", "above_valence_band_eV": 2.18, "below_conduction_band_eV": 1.34}]}, "ground_state": {"method": "r²SCAN", "program": "our DFT code", "energy_above_hull_meV_per_atom": 16, "magnetic_order": "none"}, "notes_on_the_results": {"notes": ["VASP then ran HSE06 on three of the defect's structures and on the perfect cell, with the atoms held. Those are the states that were stable in r²SCAN or might become so, and the hybrid hasn't tested any other charge. The valence-band top is the perfect cell's highest level, moved by r²SCAN's step from its k-point to the true top, and the gap of 3.5 eV is HSE06's by our DFT code. These values leave out spin–orbit coupling, which narrows the ground state's gap by 0.28 eV.", "As the Fermi level rises through the gap, the defect's charge goes from +1 to −1. (+1/−1) lies 2.18 eV above the valence-band top and 1.34 eV below the conduction-band bottom. It takes more than one electron at once (negative U), and there the charge 0 lies 0.37 eV higher.", "Counting from the valence-band top, the study from r²SCAN's energies, in the same gap, has (+1/−1) at 2.13 eV.", "At a charge of −1, it has 3 O at 2.08 to 2.20 Å, where Bi had 3 O at 2.07 to 2.23 Å. At a charge of +1, it has 5 O at 1.97 to 2.12 Å, where Bi had 3 O at 2.07 to 2.23 Å, and one O atom has moved 0.9 Å towards the defect's site.", "The remaining notes are on the crystal's structure and ground state.", "The ground state's band edges weren't searched for again with spin–orbit coupling, so its gap with that may be too wide.", "Without spin–orbit coupling, a wide gap in r²SCAN of an oxide of Bi is typically within about 10% of the measured edge of absorption."]}, "run_times": {"this_property": ["Our DFT code, r²SCAN single point (33 atoms, 5×5×5 k-mesh): 16 s on 16 vCPUs (AMD EPYC).", "Our DFT code, HSE06 single point with band energies (33 atoms, 3×3×3 k-mesh, bands at 1 k-point): 96 s on 16 vCPUs (AMD EPYC).", "Our DFT code, r²SCAN single point with band energies (33 atoms, 32 k-points, bands at 4 k-points): 24 s on 4 vCPUs (AMD EPYC).", "Our DFT code, r²SCAN DFPT Γ-point phonons, permittivity and Born charges with their ground state (33 atoms, 3×3×3 k-mesh, further k-points of its own for the field's response): 2.4 min on 16 vCPUs (AMD EPYC).", "pydefect, finite-size charge corrections, 8 runs: 2 to 3 s each on 4 vCPUs, summing to 20 s.", "Its runs, timed or not, include those on the perfect crystal, and the semilocal search for the defect's structures."]}}